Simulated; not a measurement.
{"compound": "Cr(tmeda)(BH4)2", "formula": "C6H24B2CrN2", "g_per_mol": 197.9, "ligands_with_charges_guessed_from_their_bond_lengths": {"tmeda": "CN(C)CCN(C)C, bound by 2 N", "BH4": "[BH4-], bound by 1 B and 2 H"}, "crystal": "The start is a measured structure (Marsh, 2004, doi:10.1107/S0108768104003878; COD 2102464). As it's used here, it's in C2/c and is made of molecules, with 2 C6H24B2CrN2 in a primitive cell.", "method": "Plane-wave PAW DFT in VASP 6.6.1, at 520 eV, without spin–orbit coupling. rev-vdW-DF2 relaxed the crystal, with its cell and in its starting symmetry unless a mode at Γ proved clearly unstable, and the free molecule. r²SCAN-D4, r²SCAN+rVV10 and, in all but the dearest crystals, PBE0-D4 are single points on those structures. The compound is taken to stay this crystal and to evaporate whole: melting, other crystal forms, the loss of a ligand and decomposition weren't calculated, so a value doesn't show that it can be sublimed. Each molecule is in a cube that keeps it over 9 Å from its images, with a dipole correction. The crystal's k-mesh is 2×2×2 for its energies, in a primitive cell of 8.4×8.9×9.5 Å. PBE0's exact exchange is cut off at 7 Å in both phases. No larger or smaller molecule was tried in the vapour. Every method shares rev-vdW-DF2's harmonic vibrations. The crystal has no thermal expansion or disorder, which overstates the entropy of sublimation and the pressure. The gas is ideal, with one conformer and any mirror image. Above its melting point the real pressure is the liquid's, which is lower. The vibrations come from finite differences, of 0.007 Å in the gas and 0.007 Å in the crystal, in a cell of 210 atoms at one k-point, with Phonopy and no dipole–dipole correction. Imaginary modes count as real, and none as under 8 cm⁻¹. By our own approximation, each group that can turn has a weak further spring, so that its entropy tends to a free rotor's and doesn't grow without limit.", "known_errors": ["In a check against measurements, rev-vdW-DF2 met our marks for enthalpies and temperatures, but missed our mark for changes between like compounds. They're mostly halides, carbonyls, cyclopentadienyls and β-diketonates, with no amide or alkoxide. Some vibrations, single points and gases' shapes were redone after its first scores.", "On 69 measured crystals the enthalpy's mean error was 13% in rev-vdW-DF2, 13% in r²SCAN-D4, 19% in r²SCAN+rVV10 and 11% in PBE0-D4, with biases of +8%, +3%, +17% and +3%. Part of that is the measurements', as two of one compound differ by 13% on average, in the 39 that have several. In rev-vdW-DF2 the change between 92 like pairs was off by 14 kJ/mol (81% of its mean size), with the right sign in 40 of the 53 changes of 10 kJ/mol or more.", "On 29, the kelvins at which a measured pressure is reached were off by 8%, 12%, 8% and 12%, in that order of methods, and the pressures by a mean 1.0, 1.6, 1.0 and 1.7 powers of ten. For the 16 metal-organics, hypothetical packings included, log10 of the calculated pressure over the measured one averaged +1.2, +1.9, +0.1 and +2.4, and 9 M(acac)3's entropies of sublimation were 12 to 20% too high, which r²SCAN+rVV10's high enthalpies offset.", "Hypothetical packings were off by 24% in 25 enthalpies and 15% in 6 temperatures, in rev-vdW-DF2. The worst temperature, ZrBr4's, was off by -44%.", "A second DFT program, our DFT code, repeated 44 early crystals' static energies on the same structures. It differed by a mean 1.5% in r²SCAN+rVV10, but was always lower in rev-vdW-DF2: by 4 to 7% for compounds with carbon, and by up to 18% for halides.", "In small crystals, 680 eV (six tested) or finer grids (five) moved the static energies by 0.6% at most. Another 3 Å on the least vacuum and the mesh's least repeat (eleven) moved them by up to 0.3%, or 2% in SbI3. A larger cell for the vibrations moved six crystals' entropies by up to 1.6%, and their lowest optical modes by up to 7%, but in 39 whose first cell had forces of over 0.04 eV/Å it moved the entropy by up to 6%, and in 17 of those a low mode by 10 to 58%. ", "For a random 30 early molecules of over 35 atoms, a longer search of the gas's shapes, from another seed, gained at most 0.6 kJ/mol (0.3% of the static energy). "], "spin": {"net_unpaired_electrons": "4", "about": "The lowest that was found in r²SCAN, for the molecule in its starting shape. It's held in both phases, with the crystal's molecules parallel.", "others_in_kJ_per_mol_above_it": {"2": 100, "0": 272}}, "sublimation": [{"change": "Cr(tmeda)(BH4)2, crystal → Cr(tmeda)(BH4)2, gas", "static_energy_kJ_per_mol": {"rev-vdW-DF2": 156.0, "r²SCAN-D4": 149.3, "r²SCAN+rVV10": 159.8, "PBE0-D4": 149.6, "range": "10.5 kJ/mol, 7% of their mean size"}, "enthalpy_at_298_K_kJ_per_mol": {"rev-vdW-DF2": 149.4, "r²SCAN-D4": 142.7, "r²SCAN+rVV10": 153.2, "PBE0-D4": 142.9, "range": "10.5 kJ/mol, 7% of their mean size"}, "entropy_at_298_K_and_1_bar_J_per_mol_K": 209, "zero_point_change_kJ_per_mol": -5.4}], "vapour_pressure_over_the_crystal": {"°C": [25, 250, 300, 350], "log10_Pa": {"r²SCAN-D4": [-9.1, 1.6, 2.8, 3.8], "r²SCAN+rVV10": [-10.9, 0.5, 1.8, 2.9], "PBE0-D4": [-9.1, 1.5, 2.8, 3.8]}, "K_at_which_it_is_133_Pa_(1_Torr)": {"rev-vdW-DF2": 571, "r²SCAN-D4": 545, "r²SCAN+rVV10": 586, "PBE0-D4": 546, "range": "41 K, 7% of their mean size"}}, "parts_of_the_first_static_energy_kJ_per_mol": {"parting_the_rigid_molecules_in_rev-vdW-DF2": 166.6, "their_relaxing_in_the_gas_in_rev-vdW-DF2": -10.6, "the_D4_term_of_r²SCAN-D4": 54.5, "the_D4_term_of_PBE0-D4": 89.2}, "in_rev-vdW-DF2": {"mean_bonds_Å": {"measured": {"Cr–N": 2.149, "Cr–B": 2.428}, "relaxed_crystal": {"Cr–N": 2.142, "Cr–B": 2.384}, "gas": {"Cr–N": 2.173, "Cr–B": 2.349}}, "crystal": {"density_g_per_cm3": 1.159, "short_contacts_between_molecules_Å": {"B···H": 2.69, "H···H": 2.11, "C···H": 2.95, "Cr···B": 4.28}, "lowest_optical_modes_at_Γ_cm-1": "36 50 56 57 70 70 77 80 91 97 110 112", "space_group": "C2/c", "hall_symbol": "-C 2yc", "cell_Å_and_degrees": [8.416, 15.699, 9.507, 90.0, 115.486, 90.0], "fractional_sites": "Cr 0.0000 0.0246 0.7500; N 0.1853 0.1253 0.7857; C 0.2239 0.1365 0.6481; C 0.3549 0.1128 0.9253; C 0.0957 0.2028 0.8080; B 0.6969 0.4190 0.7369; H 0.2928 0.0796 0.6360; H 0.1021 0.1439 0.5407; H 0.3080 0.1934 0.6650; H 0.3311 0.1026 0.0290; H 0.4402 0.1693 0.9434; H 0.4218 0.0568 0.9070; H 0.1077 0.2008 0.9281; H 0.1625 0.2610 0.7954; H 0.8495 0.4308 0.7607; H 0.6493 0.3448 0.7193; H 0.6826 0.4460 0.8558; H 0.5988 0.4605 0.6192"}, "gas": {"Cr(tmeda)(BH4)2": {"search": "The learned potential OrbMol-v2 relaxed 24 shaken starts, with any groups turned, and no other isomer tried. DFT relaxed the shape that it has in the crystal's start, and the potential's lowest. They ended within 0.3 kJ/mol.", "ligand_atoms_at_bonding_distance": "Cr has 2 B and 4 H and 2 N", "dipole_D_in_r²SCAN": 11.81, "symmetry_within_0.3_Å": {"symmetry_number": 2, "is_chiral": true}, "lowest_modes_cm-1": "46 68 117 158 175 185 200 207 225 230 255 264", "structure_Å": "Cr -0.528 0.028 -0.730; N 1.271 0.994 0.013; N -0.424 -1.039 1.159; C 1.015 2.382 0.475; C 2.319 1.033 -1.037; C 0.044 -2.439 0.990; C -1.750 -1.063 1.823; C 1.730 0.153 1.152; C 0.543 -0.275 1.993; B -0.942 1.793 -2.224; B -1.880 -1.642 -1.679; H 0.656 2.974 -0.375; H 0.240 2.390 1.252; H 1.946 2.821 0.883; H 2.490 0.018 -1.422; H 3.265 1.431 -0.624; H 1.972 1.673 -1.856; H 1.024 -2.458 0.497; H -0.671 -2.973 0.354; H 0.123 -2.932 1.978; H -2.443 -1.648 1.206; H -2.132 -0.037 1.917; H -1.670 -1.517 2.829; H 2.241 -0.728 0.735; H 2.470 0.702 1.766; H 0.020 0.607 2.393; H 0.874 -0.882 2.858; H -0.143 2.711 -2.321; H -1.832 1.788 -3.041; H -2.257 -2.582 -0.999; H -2.375 -1.562 -2.779; H -0.280 0.723 -2.419; H -1.432 1.785 -1.067; H -2.233 -0.588 -1.058; H -0.628 -1.674 -1.782"}}}, "run_times": ["r²SCAN single point on a molecule, to choose its spin, in VASP, 3 runs (35 atoms): 63 to 190 s each on 16 vCPUs (AMD EPYC, Intel Xeon).", "rev-vdW-DF2 relaxation of a crystal and its cell in VASP (70 atoms): 1,115 s on 16 vCPUs (Intel Xeon).", "rev-vdW-DF2 force constants of a crystal by finite differences in VASP, 4 runs (210 atoms): 2,553 to 3,410 s each on 32 vCPUs (AMD EPYC).", "phonons and free energies from the force constants, in Phonopy (70 atoms): 3 s on 4 vCPUs (AMD EPYC).", "single points on a crystal, up to r²SCAN+rVV10, in VASP (70 atoms): 855 s on 16 vCPUs (Intel Xeon).", "single points on a crystal, up to PBE0, in VASP (70 atoms): 12,104 s on 16 vCPUs (Intel Xeon).", "rev-vdW-DF2 single point on a molecule in its crystal's shape, in VASP (35 atoms): 1,204 s on 16 vCPUs (Intel Xeon).", "a search of a molecule's shapes, with the learned potential OrbMol-v2 (35 atoms): 77 s on 8 vCPUs (AMD EPYC).", "rev-vdW-DF2 relaxation of a molecule in VASP, 2 runs (35 atoms): 481 to 1,372 s each on 16 vCPUs (AMD EPYC).", "rev-vdW-DF2 force constants of a molecule by finite differences in VASP, 3 runs (35 atoms): 3,986 to 5,261 s each on 16 vCPUs (AMD EPYC, Intel Xeon).", "single points on a molecule, up to r²SCAN+rVV10, in VASP (35 atoms): 2,018 s on 16 vCPUs (AMD EPYC).", "single points on a molecule, up to PBE0, in VASP (35 atoms): 3,374 s on 16 vCPUs (AMD EPYC)."]}